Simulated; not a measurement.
{"formula": "SrRuSbO6", "space_group": "P312", "property": "Mössbauer parameters", "of": {"nucleus": "121Sb"}, "method": {"name": "r²SCAN", "program": "dft", "known_error": "In our tests its isomer shifts missed 16 measured ones by 0.5 mm/s on average, and its quadrupole couplings missed 83 measured ones of various elements, three of them Sb's, by 10% in the median."}, "notes": ["The parameters are for atoms at rest. Velocities are for the γ ray of 37.13 keV. The coupling is eQVzz, for the ground level's tabulated quadrupole moment Q of −543 mb (Stone, IAEA, INDC(NDS)-0833, 2021).", "The hyperfine field rests on the calculated magnetic order, leaves out its orbital and dipolar parts, and isn't given as a value. At Sb in Pd₂MnSb it was 15% too large (Phys. Rev. C 13, OSTI 7362589).", "The isomer shift is against InSb, from the density at the nucleus by a straight line that is fitted to the measured shifts of 16 sites. In our tests that line put InSb itself at +0.47 mm/s, and not at zero. How well it ranks similar crystals hasn't been tested.", "Spin–orbit coupling is left out, which can move the gradients at and beside Sb. In our tests it moved some heavy elements' by next to nothing, and Bi's in Bi₂Se₃ by over half.", "The gradients are those of the magnetic state, whose order, uneven filling of the orbitals or slight distortion can give a site a gradient or an asymmetry that the structure's symmetry forbids.", "The remaining notes are on the crystal's structure and ground state.", "The magnetic orders were compared without spin–orbit coupling, which is strong on Ru, and can change which is lowest.", "r²SCAN can choose the wrong magnetic order, or give one to a crystal that really has none."], "caution": "The crystal's structure or ground state is in some doubt; see the notes after the results.", "structure": {"cell": {"a": 5.244, "c": 5.373}, "sites": [["Sr", "1a", 0, 0, 0], ["Ru", "1d", "1/3", "2/3", 0.5], ["Sb", "1f", "2/3", "1/3", 0.5], ["O", "6l", 0.0053, 0.3781, 0.7024]], "relaxed_in": "r²SCAN", "starting_structure": "a calculated one from the Alexandria database"}, "values": {"sites": {"Sb": {"isomer_shift_mm_per_s": 7.2, "quadrupole_coupling_mm_per_s": -1.93, "Vzz_1e21_V_per_m2": 4.4, "asymmetry": 0.07, "Vzz_axis": "along c", "contact_hyperfine_field_T": null}}}, "ground_state": {"method": "r²SCAN", "program": "dft", "energy_above_hull_meV_per_atom": 22, "magnetic_order": "antiferromagnetic"}, "notes_on_the_results": {"notes": ["At Sb the calculation gives a contact hyperfine field of size 11.2 T.", "By Löwdin's projections, Sb's valence shell holds 1.01 s and 1.75 p electrons, of which the p orbital along the axis of Vzz holds 0.56 electrons, and the two across it 0.59 each on average. These counts move charge from anions to cations, so they compare only between sites with like neighbours, and to about 0.03 electron. In our tests an imbalance of under 0.2 electron followed the gradient poorly. In a few test crystals an s electron was worth about −19 mm/s of shift, and a p electron +1.", "The remaining notes are on the crystal's structure and ground state.", "A non-collinear magnetic order, of which none was calculated, is likely to be lower.", "Without a U, the gap in r²SCAN of a compound with moments on an open d shell can be several times too narrow."]}, "run_times": {"this_property": ["r²SCAN single point with electric field gradients (18 atoms, 144 k-points, spin-polarised): 22 s on 16 vCPUs (AMD EPYC).", "r²SCAN single point (18 atoms, 144 k-points, spin-polarised): 26 s on 16 vCPUs (AMD EPYC).", "Together these used 13 vCPU-minutes."]}}